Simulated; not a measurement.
{"formula": "ZrAuIn", "space_group": "F-43m", "property": "infrared spectrum", "method": {"name": "r²SCAN, from the harmonic vibrations at Γ and the Born charges", "program": "dft", "known_error": "In our tests of r²SCAN on 200 measured infrared and Raman lines of 41 crystals, half of the frequencies were within 1.6% and nine in ten within 7%, soft ones worst, but no intensity was compared with a measurement."}, "notes": ["By symmetry, the optical modes are 2T2, seen in both Raman and infrared spectra.", "The lines are at their harmonic, transverse frequencies. Stability away from Γ wasn't calculated. Intensities are areas, averaged over directions and for a mole of the formula as it's written. A relative one has the largest as 100. Only the main shares of the kinetic energy are given.", "The values leave out spin–orbit coupling.", "The remaining notes are on the crystal's structure and ground state.", "In an intermetallic compound, boride, carbide or silicide of a transition metal, the gap in r²SCAN can be too wide as well as too narrow.", "With spin–orbit coupling a gap in r²SCAN is usually too narrow, so it needn't be nearer the real one than the gap without."], "structure": {"cell": {"a": 6.467}, "sites": [["Zr", "4a", 0, 0, 0], ["Au", "4c", 0.25, 0.25, 0.25], ["In", "4b", 0.5, 0.5, 0.5]], "relaxed_in": "r²SCAN", "starting_structure": "a calculated one from the Materials Project"}, "values": {"infrared_active_lines": 2, "strongest_line_cm-1": 175, "its_intensity_km_per_mol": 297, "total_intensity_km_per_mol": 345, "highest_polar_longitudinal_frequency_cm-1": 185, "lines": [{"frequency_cm-1": 154, "symmetry": "T2", "relative_intensity": 16, "raman_active": true, "kinetic_energy": "In 70%, Au 27%"}, {"frequency_cm-1": 175, "symmetry": "T2", "relative_intensity": 100, "raman_active": true, "kinetic_energy": "Zr 75%, Au 24%"}]}, "ground_state": {"method": "r²SCAN", "program": "dft", "energy_above_hull_meV_per_atom": 0, "magnetic_order": "none"}, "notes_on_the_results": {"notes": ["The Born charges, as means over directions and each element's atoms, are 2.42 for Zr, −3.13 for Au and 0.71 for In. A flat surface's strongest phonon polariton, at which the permittivity is −1, lies at 185 cm⁻¹."]}, "run_times": {"this_property": ["r²SCAN DFPT Γ-point phonons, permittivity and Born charges with their ground state (3 atoms, 8×8×8 k-mesh, further k-points of its own for the field's response): 15 s on 4 vCPUs (Intel Xeon 6975P-C)."]}}